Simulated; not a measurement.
{"material": "amorphous Sr₀.₈Al₀.₂O₀.₆₇N₀.₂₉ on GaAs", "family": "amorphous insulators on silicon, germanium and other cubic channels", "design": {"channel": "GaAs", "host": "Sr", "guest": "Al", "share": 0.2, "nitrogen": 0.3}, "what": "one cell of amorphous Sr₀.₈Al₀.₂O₀.₆₇N₀.₂₉", "formula": "Al11Sr44N15O38", "method": "Quenched from the melt with the learned potential PET-MAD, which also gave the vibrations, and relaxed with its cell in r²SCAN (our DFT code). The gap with vibrations is from one snapshot, so its difference from the gap at rest is noisy. A gap is at Γ. It passes over one filled level for every 20 anions, and up to as many empty ones that are spread over fewer than ten atoms. The optical permittivity is from r²SCAN in VASP.", "check_against_measurements": {"summary": "This method failed its check, against internal photoemission from one group on 12 channels and photoemission from seven groups on silicon. Between channels, a change in the insulator's conduction edge over the channel's valence edge was 0.68 eV off (root mean square), where 0.5 was allowed and predicting no change gives 0.70. A change of insulator was 0.69 eV off for electrons, against 0.64, and 0.87 for holes, against 0.92. Without silica, both were about twice as far off as predicting no change. Against internal photoemission, the conduction edges of insulators other than silica lay 0.5 eV too low on silicon, on average, and 0.5 eV too high on germanium. Barriers for holes were 0.7 eV too high on average, and Al₂O₃'s and HfO₂'s on silicon 0.9 to 2.3 eV too high. Nine of the alloy channels weren't compared, SiGe among them. The channel's gap, which the barrier for electrons subtracts, is unchecked, as are the density, the permittivity and the bonds.", "properties": {}}, "caveats": ["By our own rule, a cell is partly crystallised if its cations' strongest Bragg peak is over half a perfect crystal's. Glassy ones have 0.15 to 0.4 of it, and some lie between.", "The hybrid's gaps of these glasses can miss those of real films by about 2 eV either way. Silica's is 9.9 eV against a measured 8.9 (Afanas'ev and Stesmans, 2000)."], "quench_ps": 13.8, "partly_crystallised": false, "gap_ev": {"r2scan": 1.546, "hse06": 2.149, "dielectric_dependent_pbe0": 2.65, "dielectric_dependent_pbe0_with_vibrations": 2.672}, "cations": {"Al": {"anions_around": 4.0, "median_bond_angstrom": 1.842}, "Sr": {"anions_around": 5.136, "median_bond_angstrom": 2.561}}, "largest_force_left_ev_angstrom": 0.051, "structure_from_learned_potential": {"lattice_angstrom": [[12.548, 0.0, 0.0], [0.0, 12.548, 0.0], [0.0, 0.0, 12.548]], "sites_fractional": [["Al", 0.0601, 0.0788, 0.3193], ["O", 0.3522, 0.4724, 0.9722], ["O", 0.0885, 0.9605, 0.4059], ["Al", 0.919, 0.9844, 0.112], ["Sr", 0.6061, 0.3209, 0.6619], ["O", 0.8767, 0.495, 0.8806], ["O", 0.5796, 0.4733, 0.1574], ["Sr", 0.2052, 0.5463, 0.0889], ["O", 0.3358, 0.0435, 0.8277], ["O", 0.0732, 0.4457, 0.9843], ["N", 0.159, 0.1651, 0.9736], ["O", 0.9938, 0.973, 0.9874], ["O", 0.1137, 0.6837, 0.2174], ["N", 0.4262, 0.72, 0.1879], ["Sr", 0.7909, 0.6411, 0.7707], ["Al", 0.2869, 0.0832, 0.956], ["Sr", 0.7682, 0.7057, 0.1294], ["Sr", 0.9627, 0.0187, 0.5503], ["Al", 0.5696, 0.5997, 0.671], ["Sr", 0.1084, 0.5679, 0.5974], ["O", 0.4248, 0.765, 0.8906], ["Al", 0.5608, 0.7913, 0.8651], ["Sr", 0.7718, 0.4406, 0.201], ["Sr", 0.5511, 0.3525, 0.3372], ["Sr", 0.1821, 0.8219, 0.5539], ["Sr", 0.5183, 0.107, 0.862], ["O", 0.647, 0.5035, 0.7363], ["Sr", 0.2678, 0.0828, 0.6551], ["N", 0.7456, 0.6293, 0.3186], ["O", 0.9013, 0.5654, 0.1017], ["O", 0.3133, 0.9718, 0.5057], ["N", 0.0264, 0.0649, 0.1762], ["Sr", 0.7895, 0.2356, 0.4602], ["Sr", 0.7899, 0.9113, 0.9229], ["O", 0.6156, 0.239, 0.9834], ["Sr", 0.9108, 0.3886, 0.7174], ["O", 0.7041, 0.1263, 0.5965], ["N", 0.7611, 0.2805, 0.7723], ["N", 0.3417, 0.7082, 0.4956], ["Sr", 0.9869, 0.8296, 0.729], ["Al", 0.8049, 0.1626, 0.6974], ["N", 0.877, 0.3324, 0.0665], ["Al", 0.437, 0.6001, 0.5168], ["Sr", 0.7061, 0.9417, 0.661], ["Sr", 0.3143, 0.6105, 0.8143], ["Sr", 0.3119, 0.4085, 0.6062], ["O", 0.8906, 0.372, 0.3485], ["Sr", 0.4602, 0.8225, 0.6163], ["N", 0.9111, 0.5761, 0.6181], ["O", 0.9229, 0.2134, 0.618], ["Sr", 0.0282, 0.0908, 0.8165], ["Sr", 0.2417, 0.602, 0.3631], ["Sr", 0.0399, 0.291, 0.4561], ["O", 0.5081, 0.991, 0.242], ["Sr", 0.9974, 0.5339, 0.2883], ["O", 0.1592, 0.7174, 0.7238], ["O", 0.429, 0.2529, 0.2389], ["Sr", 0.4884, 0.8723, 0.0857], ["Sr", 0.4595, 0.3282, 0.0644], ["O", 0.5748, 0.9133, 0.5035], ["N", 0.1124, 0.9772, 0.6872], ["O", 0.1776, 0.6935, 0.9636], ["O", 0.9005, 0.7538, 0.8822], ["O", 0.4053, 0.1371, 0.0159], ["N", 0.1875, 0.1473, 0.3565], ["O", 0.158, 0.4239, 0.2278], ["N", 0.2389, 0.966, 0.0349], ["O", 0.1896, 0.4664, 0.7481], ["O", 0.5981, 0.9256, 0.8416], ["Sr", 0.0572, 0.5914, 0.8441], ["Sr", 0.2429, 0.859, 0.8595], ["N", 0.8644, 0.8232, 0.5637], ["Sr", 0.9971, 0.8099, 0.318], ["Sr", 0.2215, 0.3458, 0.8899], ["Sr", 0.7534, 0.5181, 0.4905], ["O", 0.891, 0.8527, 0.1517], ["O", 0.6303, 0.7547, 0.9859], ["Sr", 0.2773, 0.3297, 0.3361], ["Sr", 0.0731, 0.2868, 0.1137], ["O", 0.6534, 0.3604, 0.4931], ["O", 0.795, 0.0496, 0.0896], ["O", 0.6769, 0.1978, 0.3044], ["Sr", 0.2447, 0.8061, 0.15], ["O", 0.0535, 0.6931, 0.4632], ["Sr", 0.5471, 0.6046, 0.3024], ["Sr", 0.4246, 0.8502, 0.3611], ["Al", 0.2269, 0.0084, 0.3992], ["Sr", 0.605, 0.1238, 0.147], ["O", 0.1741, 0.4299, 0.4788], ["N", 0.8488, 0.6603, 0.3662], ["Sr", 0.4861, 0.6079, 0.0365], ["N", 0.5799, 0.6409, 0.5286], ["Sr", 0.5615, 0.0797, 0.424], ["O", 0.9462, 0.1318, 0.3833], ["Sr", 0.8555, 0.1952, 0.2235], ["Al", 0.9168, 0.6906, 0.5177], ["Sr", 0.8007, 0.1854, 0.9457], ["Al", 0.1107, 0.0402, 0.0491], ["N", 0.8384, 0.0413, 0.7768], ["O", 0.5933, 0.7211, 0.7461], ["O", 0.4111, 0.4903, 0.4252], ["O", 0.4322, 0.5533, 0.6599], ["Al", 0.9297, 0.4568, 0.0086], ["Sr", 0.3324, 0.0883, 0.197], ["O", 0.2723, 0.9301, 0.2921], ["Sr", 0.6976, 0.4053, 0.9042], ["Sr", 0.7048, 0.7846, 0.4428], ["Sr", 0.0104, 0.7488, 0.0388]]}, "structure_after_r2scan": {"lattice_angstrom": [[12.564, 0.177, -0.223], [0.177, 12.576, 0.034], [-0.223, 0.034, 12.499]], "sites_fractional": [["Al", 0.0646, 0.0788, 0.321], ["O", 0.3514, 0.474, 0.9742], ["O", 0.0932, 0.9579, 0.4058], ["Al", 0.9313, 0.9877, 0.1066], ["Sr", 0.6013, 0.3319, 0.6524], ["O", 0.8755, 0.4958, 0.8768], ["O", 0.5729, 0.4678, 0.1606], ["Sr", 0.2112, 0.5476, 0.0941], ["O", 0.3396, 0.04, 0.8316], ["O", 0.0717, 0.4519, 0.9885], ["N", 0.1719, 0.1679, 0.9794], ["O", 0.0046, 0.9809, 0.9838], ["O", 0.1079, 0.6825, 0.2198], ["N", 0.4163, 0.7199, 0.1879], ["Sr", 0.7923, 0.6435, 0.7681], ["Al", 0.2978, 0.0801, 0.9602], ["Sr", 0.7653, 0.7175, 0.1421], ["Sr", 0.9597, 0.0182, 0.5478], ["Al", 0.5721, 0.6008, 0.6705], ["Sr", 0.1038, 0.5661, 0.5985], ["O", 0.4229, 0.7677, 0.884], ["Al", 0.5603, 0.7913, 0.8668], ["Sr", 0.769, 0.4463, 0.1976], ["Sr", 0.552, 0.3506, 0.3295], ["Sr", 0.1776, 0.8197, 0.5556], ["Sr", 0.5218, 0.1052, 0.8584], ["O", 0.6589, 0.5034, 0.7279], ["Sr", 0.2666, 0.0794, 0.6588], ["N", 0.7336, 0.6303, 0.3153], ["O", 0.8938, 0.5663, 0.1005], ["O", 0.3133, 0.9627, 0.517], ["N", 0.0364, 0.0675, 0.1752], ["Sr", 0.7927, 0.2373, 0.4543], ["Sr", 0.7927, 0.9125, 0.9239], ["O", 0.6178, 0.2388, 0.9818], ["Sr", 0.8947, 0.3918, 0.7118], ["O", 0.7144, 0.1182, 0.5815], ["N", 0.7537, 0.276, 0.7662], ["N", 0.3348, 0.7061, 0.4984], ["Sr", 0.9844, 0.8344, 0.7305], ["Al", 0.8038, 0.1594, 0.6926], ["N", 0.8765, 0.3342, 0.0617], ["Al", 0.4343, 0.5991, 0.5187], ["Sr", 0.708, 0.9395, 0.6589], ["Sr", 0.3148, 0.611, 0.812], ["Sr", 0.3132, 0.4096, 0.6086], ["O", 0.8924, 0.3717, 0.3441], ["Sr", 0.4537, 0.8264, 0.6192], ["N", 0.9082, 0.5798, 0.6153], ["O", 0.9232, 0.2128, 0.6213], ["Sr", 0.0282, 0.0954, 0.8144], ["Sr", 0.234, 0.5992, 0.3677], ["Sr", 0.0421, 0.2879, 0.4599], ["O", 0.5139, 0.9864, 0.2453], ["Sr", 0.9952, 0.533, 0.2928], ["O", 0.1556, 0.7151, 0.7247], ["O", 0.4222, 0.2559, 0.2386], ["Sr", 0.4682, 0.8788, 0.0796], ["Sr", 0.4615, 0.325, 0.0626], ["O", 0.5714, 0.9128, 0.508], ["N", 0.1114, 0.9762, 0.6911], ["O", 0.1733, 0.6941, 0.967], ["O", 0.8999, 0.7558, 0.879], ["O", 0.4224, 0.1198, 0.0231], ["N", 0.1892, 0.1469, 0.3683], ["O", 0.1598, 0.4243, 0.2295], ["N", 0.2502, 0.9648, 0.0396], ["O", 0.192, 0.4675, 0.7488], ["O", 0.6016, 0.9225, 0.8389], ["Sr", 0.0569, 0.5925, 0.8428], ["Sr", 0.2347, 0.8592, 0.8628], ["N", 0.8652, 0.8274, 0.5587], ["Sr", 0.9913, 0.8122, 0.3191], ["Sr", 0.2195, 0.3504, 0.8945], ["Sr", 0.7509, 0.5239, 0.4865], ["O", 0.9007, 0.8569, 0.1439], ["O", 0.6238, 0.7558, 0.9939], ["Sr", 0.278, 0.3273, 0.3442], ["Sr", 0.0762, 0.2891, 0.1158], ["O", 0.6598, 0.3639, 0.4863], ["O", 0.8034, 0.0514, 0.085], ["O", 0.6792, 0.1975, 0.2965], ["Sr", 0.235, 0.8093, 0.1593], ["O", 0.0484, 0.6895, 0.4601], ["Sr", 0.5391, 0.6021, 0.3034], ["Sr", 0.4278, 0.8449, 0.3633], ["Al", 0.2311, 0.0061, 0.4065], ["Sr", 0.6096, 0.1121, 0.141], ["O", 0.1698, 0.4299, 0.4804], ["N", 0.8426, 0.6647, 0.3598], ["Sr", 0.4834, 0.6123, 0.039], ["N", 0.5754, 0.6428, 0.528], ["Sr", 0.5716, 0.0775, 0.4228], ["O", 0.9495, 0.1321, 0.3802], ["Sr", 0.857, 0.1984, 0.2174], ["Al", 0.9136, 0.6927, 0.5133], ["Sr", 0.8018, 0.1854, 0.9418], ["Al", 0.1216, 0.0429, 0.0499], ["N", 0.8406, 0.0391, 0.7753], ["O", 0.5934, 0.7173, 0.7508], ["O", 0.4076, 0.4877, 0.4292], ["O", 0.4378, 0.549, 0.6625], ["Al", 0.9276, 0.4586, 0.0074], ["Sr", 0.3364, 0.0896, 0.2028], ["O", 0.2789, 0.9353, 0.2972], ["Sr", 0.6974, 0.4046, 0.9002], ["Sr", 0.6991, 0.7838, 0.4417], ["Sr", 0.0024, 0.7284, 0.0447]]}, "run_times": ["r²SCAN and HSE06 on the channel's crystal in our DFT code (8 atoms): 46 s on 16 vCPUs (Intel Xeon).", "melt, quench and vibrations of the glass with PET-MAD, 6 runs (108 atoms): 1,659 to 2,059 s each on 4 vCPUs (AMD EPYC).", "r²SCAN relaxation of the glass in our DFT code, 5 runs (108 atoms): 147 to 1,600 s each on 16 vCPUs (AMD EPYC, Intel Xeon).", "levels of the glass in our DFT code, once with HSE06 and twice with dielectric-dependent PBE0, 5 runs (108 atoms): 513 to 756 s each on 16 vCPUs (Intel Xeon).", "r²SCAN relaxation of the glass in our DFT code, with no result: 1,129 s on 16 vCPUs (Intel Xeon).", "melt and quench of the insulator on the channel with PET-MAD, 10 runs (235 atoms): 746 to 1,341 s each on 16 vCPUs (AMD EPYC, Intel Xeon).", "r²SCAN relaxation of the stack in our DFT code, 10 runs (235 atoms): 489 to 1,813 s each on 16 vCPUs (AMD EPYC, Intel Xeon)."]}